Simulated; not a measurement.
{"formula": "La2RuAgN", "space_group": "P4/mmm", "property": "Mössbauer parameters", "of": {"nucleus": "99Ru"}, "method": {"name": "r²SCAN", "program": "dft", "known_error": "In our tests its isomer shifts missed 11 measured ones by 0.06 mm/s on average, of a range of 1.9."}, "notes": ["The parameters are for atoms at rest. Velocities are for the γ ray of 89.4 keV. The coupling is eQVzz, for the excited level's tabulated quadrupole moment Q of +231 mb (Stone, IAEA, INDC(NDS)-0833, 2021).", "The isomer shift is against Ru metal, from the density at the nucleus by a straight line that is fitted to the measured shifts of 11 sites. Four of those are complex ions, which we calculated in salts of our own choice. We haven't compared this nucleus's calculated couplings with measured ones."], "values": {"sites": {"Ru": {"isomer_shift_mm_per_s": -0.03, "quadrupole_coupling_mm_per_s": -1.33, "Vzz_1e21_V_per_m2": -17.1, "asymmetry": 0, "Vzz_axis": "along c (towards a neighbouring N)"}}}, "structure": {"cell": {"a": 5.293, "c": 3.844}, "sites": [["La", "2e", 0, 0.5, 0.5], ["Ru", "1a", 0, 0, 0], ["Ag", "1c", 0.5, 0.5, 0], ["N", "1b", 0, 0, 0.5]], "relaxed_in": "r²SCAN", "starting_structure": "a calculated one from the Alexandria database"}, "ground_state": {"method": "r²SCAN", "program": "dft", "energy_above_hull_meV_per_atom": 60, "magnetic_order": "none"}, "notes_on_the_results": {"notes": ["By Löwdin's projections, Ru's d orbitals hold 7.14 electrons, and dxy + dx²−y² − (dxz + dyz)/2 − dz² is +0.77, with z along the axis of Vzz. These counts move charge from anions to cations, so they compare only between sites with like neighbours, and to about 0.03 electron. A positive imbalance makes Vzz more positive, but uneven p orbitals, which aren't counted, often outweigh it."]}, "run_times": {"this_property": ["r²SCAN single point with electric field gradients, 2 runs (5 atoms): 23 s (1,764 k-points) and 34 s (3,630 k-points) on 4 vCPUs (AMD EPYC).", "r²SCAN single point (5 atoms, 784 k-points): 14 s on 4 vCPUs (AMD EPYC).", "Together these used 4.7 vCPU-minutes."]}}